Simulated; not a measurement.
{"formula": "Bi2O2(SO3)", "space_group": "P1", "property": "Seebeck coefficient against doping and temperature", "of": {"carriers": "holes"}, "method": {"name": "Boltzmann equation at a constant relaxation time, on HSE06's bands with spin–orbit coupling, as our own script fitted them to its levels and r²SCAN's", "program": "The DFT code and BoltzTraP2 26.3.1", "known_error": "In our only tests with gaps over 1 eV in r²SCAN, on three oxides and TiCoSb, whose gaps reach 2.2 eV, it fell short of all 14 measured coefficients, typically by a third."}, "notes": ["BoltzTraP2 interpolated the bands from 567 k-points that symmetry leaves distinct, and misses further points near the edges by about 1 meV.", "Each mass is that of one parabolic band with as many holes and the same conductivity or Seebeck coefficient.", "The values without an axis are for grains of all orientations side by side. In so low a symmetry the axes are the conductivity's principal ones, which are found anew at each doping and temperature.", "While one sign of carrier conducts, the coefficient depends on how the relaxation time changes with energy, and not on its length. The second set of values has scattering in proportion to the density of states, which in doped crystals missed measurements by more, nearly always falling short, and sometimes had the wrong sign.", "The highest power factor is sought among the dopings of 10¹⁷ to 10²¹ per cm³ that give the coefficient the carriers' own sign, and leave the Fermi level within 0.5 eV of the gap.", "Doping only moves the Fermi level in the static crystal's bands, which is crude at 10²¹ per cm³. Phonon drag and polarons are left out, and whether the crystal can be so doped or so heated isn't calculated.", "The remaining notes are on the crystal's structure and ground state.", "With spin–orbit coupling a gap in r²SCAN is usually too narrow, so it needn't be nearer the real one than the gap without."], "structure": {"cell": {"a": 4.154, "b": 4.244, "c": 6.966, "alpha": 105.49, "beta": 99.94, "gamma": 91.96}, "sites": [["Bi", "1a", 0, 0, 0], ["Bi", "1a", 0.4468, 0.3031, 0.6461], ["S", "1a", 0.7728, 0.5713, 0.3531], ["O", "1a", 0.1379, 0.5208, 0.3791], ["O", "1a", 0.5254, 0.8237, 0.8094], ["O", "1a", 0.644, 0.3762, 0.128], ["O", "1a", 0.7464, 0.9236, 0.355], ["O", "1a", 1.0029, 0.3303, 0.8113]], "relaxed_in": "r²SCAN", "starting_structure": "a calculated one from the Alexandria database"}, "values": {"net_doping_per_cm3": [1e+18, 1e+19, 1e+20, 1e+21], "seebeck_coefficient_microvolt_per_K": {"300 K": [511, 315, 137, 44], "600 K": [607, 409, 220, 84], "900 K": [668, 470, 277, 116]}, "seebeck_coefficient_with_scattering_by_density_of_states_microvolt_per_K": {"300 K": [460, 265, 94, 1], "600 K": [545, 348, 159, 22], "900 K": [597, 399, 206, 48]}, "seebeck_coefficient_by_axis_microvolt_per_K": {"best conducting": {"300 K": [513, 317, 138, 47], "600 K": [609, 411, 222, 88], "900 K": [671, 473, 280, 122]}, "second": {"300 K": [509, 313, 137, 44], "600 K": [608, 410, 221, 82], "900 K": [669, 471, 278, 110]}, "third": {"300 K": [506, 310, 133, 27], "600 K": [596, 398, 207, 58], "900 K": [648, 450, 256, 92]}}, "conductivity_over_relaxation_time_1e18_per_ohm_m_s": {"300 K": [0.029, 0.29, 2.8, 22], "600 K": [0.027, 0.27, 2.6, 21], "900 K": [0.024, 0.24, 2.3, 19]}, "conductivity_over_relaxation_time_by_axis_1e18_per_ohm_m_s": {"best conducting": {"300 K": [0.054, 0.54, 5.3, 42], "600 K": [0.05, 0.5, 4.9, 40], "900 K": [0.045, 0.45, 4.4, 38]}, "second": {"300 K": [0.021, 0.21, 2.1, 16], "600 K": [0.02, 0.2, 1.9, 15], "900 K": [0.018, 0.18, 1.7, 14]}, "third": {"300 K": [0.011, 0.11, 1.1, 6.7], "600 K": [0.0099, 0.099, 0.94, 6.0], "900 K": [0.0083, 0.082, 0.79, 5.4]}}, "fermi_level_below_the_valence_band_top_eV": {"300 K": [-0.09, -0.03, 0.06, 0.26], "600 K": [-0.24, -0.12, 0.02, 0.24], "900 K": [-0.41, -0.23, -0.04, 0.22]}, "conductivity_mass_in_electron_masses": {"300 K": [0.98, 0.98, 1.0, 1.3], "600 K": [1.1, 1.1, 1.1, 1.4], "900 K": [1.2, 1.2, 1.2, 1.5]}, "seebeck_mass_in_electron_masses": {"300 K": [1.1, 1.1, 1.2, 1.5], "600 K": [1.2, 1.2, 1.2, 1.5], "900 K": [1.3, 1.3, 1.3, 1.4]}, "highest_power_factor_over_relaxation_time_1e10_W_per_m_K2_s": {"300 K": 5.3, "600 K": 15, "900 K": 26}, "doping_at_that_power_factor_per_cm3": {"300 K": 1e+20, "600 K": 4e+20, "900 K": 7e+20}, "seebeck_coefficient_at_that_power_factor_microvolt_per_K": {"300 K": 137, "600 K": 121, "900 K": 141}, "gap_of_these_bands_eV": 2.57}, "ground_state": {"method": "r²SCAN", "program": "dft", "energy_above_hull_meV_per_atom": 102, "magnetic_order": "none"}, "notes_on_the_results": {"notes": ["The bands are r²SCAN's, corrected by a fit to HSE06's own levels at 70 k-points. Near the edges the fit misses a point that is left out of it by about 2 meV, on average.", "The bands have a gap of 2.57 eV, against a gap of 1.92 eV in r²SCAN with spin–orbit coupling.", "Within 0.3 eV of their top, the valence bands have maxima at the zone-boundary point k = (0.5, 0.5, −0.5) (one valley). Here k is in the reciprocal axes of the conventional cell. Valleys with a barrier of under 15 meV between them count as one.", "The remaining notes are on the crystal's structure and ground state.", "Without spin–orbit coupling, a wide gap in r²SCAN of an oxide of Bi is typically within about 10% of the measured edge of absorption."]}, "run_times": {"this_property": ["r²SCAN+SOC single point with band energies, 6 runs (8 atoms, 90 k-points): from 10 s (bands at 39 k-points) to 25 s (bands at 190 k-points) on 16 vCPUs (AMD EPYC), summing to 1.8 min.", "Gaussian-process model of a hybrid's correction to the bands, 3 runs: 2 s each on 4 vCPUs (Intel Xeon), summing to 6 s.", "HSE06+SOC single point with band energies, 2 runs (8 atoms, 60 k-points, light settings): 64 s (bands at 21 k-points) and 76 s (bands at 17 k-points) on 16 vCPUs (AMD EPYC).", "BoltzTraP2, band interpolation and Boltzmann transport (8 atoms, 8 bands, 567 irreducible k-points): 14 s on 4 vCPUs (Intel Xeon).", "BoltzTraP2, band interpolation and search for valleys (8 atoms, 8 bands, 567 irreducible k-points): 10 s on 4 vCPUs (Intel Xeon).", "Together these used 68 vCPU-minutes."]}}